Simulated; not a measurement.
{"step": "N–H + H′₂ → N–H′ + HH′", "site": "a dangling bond on N, backed by two Si and one Ga", "place": "1.1 Å into the amorphous Si₃N₄ from interface 1, the metal face, (0001), of Al₀.₂₅Ga₀.₇₅N under Si₃N₄", "stack": "Si₃N₄ on the polar faces of Al₀.₂₅Ga₀.₇₅N", "series": ["the step X–H + H′₂ → X–H′ + HH′ (X is the site's own atom), at the dangling bonds in a stack of Si₃N₄ on the polar faces of Al₀.₂₅Ga₀.₇₅N", "X–H + H′₂ → X–H′ + HH′ (X is the site's own atom), at the dangling bond that H152 leaves in a stack of Si₃N₄ on the polar faces of Al₀.₂₅Ga₀.₇₅N, and in stacks of the same bonding, by the channel's share of Al"], "model": "The clean cell has 292 atoms and is 11.5 × 11.5 Å in the plane. It repeats 12 Å of Al₀.₂₅Ga₀.₇₅N and 11 Å of amorphous Si₃N₄, with no vacuum. In the plane the Al₀.₂₅Ga₀.₇₅N has r²SCAN's lattice constant of GaN (a = 3.184 Å). About a quarter of each plane's cations are Al, at random, but its band edges are an ordered alloy's. The film is one small network of about 3.0 g/cm³, which stands in for the glass. 10% of its atoms are H, which its band edges and permittivity leave out. Interface 1 has ten Ga–N and three Al–N bonds to the film. Interface 2 has seven N–Si bonds to the film, with three threefold N atoms left unbonded to it. Both faces' bonding was chosen by counting electrons, to fill every bond and to offset the crystal's polarisation. In r²SCAN the highest filled level, which lies mostly on N in the film, is 0.5 eV over the channel's valence edge. The cell has one twofold N atom, five fourfold N atoms and one fivefold Si atom. The cell has the bonds of a model of Si₃N₄ on the polar faces of GaN. That is one of 48 networks that were annealed by switching bonds under a model of springs, with 21 H atoms on chosen sorts of site. The learned potential PET-MAD relaxed the lowest, and r²SCAN chose among eight for a low energy, a clean gap, a small field in the channel and a usual density. The cell was aged until 47 anneals and pushes with PET-MAD proposed nothing that r²SCAN put 0.01 eV lower. r²SCAN then relaxed its atoms and its period. A real interface has many local structures, and this is only one.", "method": "Plane-wave PAW DFT in our DFT code, with waves that fade out about a cutoff of 510 eV and end at 561, the one k-point (¼, ¼, ¼) and 0.01 eV of Gaussian smearing. A model of springs sketched routes for this step, with its possible partners and the sides from which they meet. PET-MAD and another learned potential followed those, and proposed 2 routes. The meta-GGA r²SCAN took a single point at each one's top, and relaxed the ends of each, with all atoms free in a fixed lattice. It ran a climbing-image nudged elastic band of five inner images on 2 of them, and the one with about the lowest top is given, with a preference for the named bonds and for low ends. The screened hybrid HSE06 then relaxed that route's ends and band again. The values in the double range-separated hybrid HISS are single points on HSE06's structures. The values in r²SCAN+rVV10 and the GGA RPBE are single points on r²SCAN's structures. The periodic images of each stage's fitted dipole are removed by this study's own model of layered dielectrics. Every functional's start, top and end were solved with a search for lower electronic states. This is one step at one site of one model, and another mechanism can be lower. The energies have no vibrations, tunnelling or temperature.", "known_errors": "Against 10 measured activation energies of H₂'s reaction with dangling bonds and of the H's loss, with zero-point terms, HSE06 was 0.35 eV off on average (16% of their size). That missed our marks, but beat predicting no change between like cases. The others' mean misses were: HISS 0.36 eV (17%), r²SCAN 0.39 eV (18%). At the Si and Ge of a channel, its barriers counted from H₂ in the gas were on average 0.33 eV too low (21%), and its energies to free an H atom 0.48 eV too high (18%). Some of the measured barriers count from H₂ dissolved in the oxide, which could move that first error by 0.1 eV (6%) either way. Those are all in Si, SiGe, SiC or SiO₂, and no other material's, passivant's or step's energy was checked. In 162 cases drawn at random, a wider search from another seed found a top over 0.1 eV lower in r²SCAN for 11, by up to 1.05 eV (65% of its barrier). In 124 cases, VASP's r²SCAN barrier on the same structures differed by 0.01 eV on average (0.9%).", "notes": ["In HSE06 and r²SCAN the program warned that an end may lie above its minimum, which would make the barrier from it too low.", "In HSE06 the path passes a well of at least 1.41 eV, so it is more than one step, and only one of its tops was climbed.", "In HSE06 the path dips at least 0.94 eV under its start on that side of the top, so the barrier from that dip is higher.", "In r²SCAN the path passes a well of at least 1.35 eV, so it is more than one step, and only one of its tops was climbed.", "In r²SCAN the path dips at least 0.97 eV under its start on that side of the top, so the barrier from that dip is higher."], "conventions": "The reaction energy is the end's less the start's. Each is this route's own local minimum, with the reactants or the products side by side, and their lowest form can lie well under it. Atoms keep their numbers in the clean stack, but for added ones and the site's own H, which follow those, and z runs across the layers. Each near atom is given in one periodic image, so a bond may cross the cell's edge. An IAO charge is an atom's charge in our DFT code's intrinsic atomic orbitals.", "bonds_in_HSE06": {"broken": ["N151–H293", "H294–H295"], "formed": ["Al136–H295", "N151–H294", "H293–H295"]}, "barrier_eV": {"HSE06": 1.67, "HISS": 1.87, "r²SCAN": 1.62, "r²SCAN+rVV10": 1.61, "RPBE": 1.48}, "reverse_barrier_eV": {"HSE06": 1.87, "HISS": 2.08, "r²SCAN": 1.83, "r²SCAN+rVV10": 1.82, "RPBE": 1.71}, "reaction_energy_eV": {"HSE06": -0.2, "HISS": -0.2, "r²SCAN": -0.2, "r²SCAN+rVV10": -0.2, "RPBE": -0.23}, "eV over the neutral passivated site alone and H₂ in the gas": {"start": {"HSE06": 1.96, "HISS": 1.97, "r²SCAN": 1.94, "r²SCAN+rVV10": 1.83, "RPBE": 2.31}, "top": {"HSE06": 3.63, "HISS": 3.84, "r²SCAN": 3.57, "r²SCAN+rVV10": 3.45, "RPBE": 3.79}, "end": {"HSE06": 1.76, "HISS": 1.76, "r²SCAN": 1.74, "r²SCAN+rVV10": 1.63, "RPBE": 2.08}}, "agreement_of_the_functionals": {"spread_of_the_barrier": "0.39 eV, or 23% of HSE06's barrier", "all_give_the_reaction_energy_one_sign": true}, "paths": {"HSE06": {"distance_along_it_angstrom": [0.0, 2.42, 4.94, 6.39, 8.68, 10.81, 12.92], "uncorrected_energy_eV": [0.0, 0.47, -0.94, -0.47, -0.18, 1.68, -0.2], "lengths_angstrom": {"Al136–H295": [3.66, 2.25, 2.12, 1.9, 1.9, 1.89, 1.94], "N151–H293": [1.03, 1.02, 1.03, 1.03, 1.03, 2.35, 2.61], "N151–H294": [2.42, 2.22, 3.8, 3.41, 2.35, 1.33, 1.03], "H293–H295": [1.94, 1.77, 3.13, 3.11, 2.42, 1.25, 0.75], "H294–H295": [0.75, 0.73, 0.75, 0.77, 0.75, 0.94, 1.89]}}, "r²SCAN": {"distance_along_it_angstrom": [0.0, 2.87, 5.29, 8.3, 10.72, 12.61, 13.68], "uncorrected_energy_eV": [0.0, 0.38, -0.97, -0.23, 1.63, -0.2, -0.2], "lengths_angstrom": {"Al136–H295": [3.64, 2.08, 2.17, 1.83, 1.88, 2.07, 1.92], "N151–H293": [1.03, 1.02, 1.03, 1.03, 2.35, 2.54, 2.62], "N151–H294": [2.42, 2.35, 3.92, 2.59, 1.35, 1.03, 1.03], "H293–H295": [1.94, 1.93, 3.31, 2.68, 1.24, 0.75, 0.75], "H294–H295": [0.75, 0.73, 0.75, 0.76, 0.93, 2.24, 1.91]}}}, "hydrogen's_vibrations_in_r²SCAN": {"moving_atoms_with_all_others_held": ["H293", "H294", "H295"], "harmonic_modes_per_cm": {"start": [491, 632, 860, 972, 1124, 1155, 1253, 2976, 4138], "top": ["791i", 836, 1114, 1176, 1277, 1330, 1709, 1945, 2659], "end": [402, 693, 715, 874, 1055, 1089, 1218, 3030, 4194]}, "zero_point_energy_to_add_eV": {"barrier": {"H": -0.096, "D": -0.068}, "reverse_barrier": {"H": -0.076, "D": -0.054}, "reaction_energy": {"H": -0.021, "D": -0.015}}}, "rates": {"about": "Estimates as (kT/h) exp(−barrier/kT), with any zero-point term above, and with no entropy or tunnelling. They are for atoms that already lie as at that end, so the supply of a reactant isn't in them. A barrier under 0.15 eV has none, nor has a path with no top between its ends, or an end that is held or that lies over a dip. The isotope ratio is from the harmonic partition functions of the modes above. An error of 0.1 eV is a factor of 18 at 125 °C, and of 6 at 400 °C.", "reverse at 125 °C": {"log10_per_second": {"HSE06": -9.8, "HISS": -12.4, "r²SCAN": -9.3, "r²SCAN+rVV10": -9.2, "RPBE": -7.8}, "spread_in_decades": 4.6, "rate_over_that_with_D_for_every_moving_H": 2.7}, "reverse at 400 °C": {"log10_per_second": {"HSE06": -0.3, "HISS": -1.9, "r²SCAN": 0.0, "r²SCAN+rVV10": 0.1, "RPBE": 0.9}, "spread_in_decades": 2.8, "rate_over_that_with_D_for_every_moving_H": 2.2}}, "electrons_in_HSE06": {"gap of Al₀.₂₅Ga₀.₇₅N, eV": 3.72, "start": {"iao_charges": {"H293": 0.29, "H294": 0.15, "H295": -0.08, "N151": -0.94}}, "top": {"iao_charges": {"H293": 0.29, "H294": 0.19, "H295": -0.2, "N151": -1.02}, "localised orbitals over the valence edge of Al₀.₂₅Ga₀.₇₅N": [{"eV": 0.69, "spin": "both", "filling": 1.0, "largest_shares": {"H159": 0.17, "N151": 0.15, "H295": 0.12, "N253": 0.11}}]}, "end": {"iao_charges": {"H293": 0.07, "H294": 0.29, "H295": 0.0, "N151": -0.93}}}, "ends_in_HSE06": {"start": [{"atom": "H293", "bonds_angstrom": {"N151": 1.03}}, {"atom": "H294", "bonds_angstrom": {"H295": 0.75}}, {"atom": "H295", "bonds_angstrom": {"H294": 0.75}}, {"atom": "N151", "bonds_angstrom": {"H293": 1.03, "Si208": 1.803, "Si211": 1.845, "Ga148": 1.997}, "bond_angles_degrees": [101.9, 103.4, 105.0, 106.8, 117.9, 119.3]}], "end": [{"atom": "H293", "bonds_angstrom": {"H295": 0.748}}, {"atom": "H294", "bonds_angstrom": {"N151": 1.029}}, {"atom": "H295", "bonds_angstrom": {"H293": 0.748, "Al136": 1.936}, "bond_angles_degrees": [91.2]}, {"atom": "N151", "bonds_angstrom": {"H294": 1.029, "Si208": 1.834, "Si211": 1.839, "Ga148": 1.985}, "bond_angles_degrees": [104.2, 104.7, 105.2, 106.6, 116.0, 118.6]}]}, "near_atoms_in_HSE06_angstrom": {"start": {"H295": [1.39, 2.22, -0.49], "H294": [1.86, 2.45, 0.05], "H293": [0.14, 1.62, 0.87], "Al136": [0.59, -1.24, -1.38], "H159": [0.48, -1.43, 0.21], "N151": [-0.52, 2.29, 0.45], "N185": [0.8, 0.49, 1.97], "N122": [1.05, 0.54, -1.91], "N266": [-2.33, 0.02, 0.38], "Ga148": [-0.31, 1.92, -1.5], "H186": [0.69, -0.26, 1.28], "N129": [-1.18, -1.64, -1.96], "Si208": [-2.14, 1.65, 0.94], "Al145": [-2.46, -0.36, -1.43], "Si231": [-2.4, -1.2, 1.56], "Si199": [-0.61, 0.55, 3.0], "N280": [-1.13, -1.08, 2.75], "Ga138": [2.88, 1.09, -1.26], "Si193": [2.44, 0.96, 2.11], "N261": [3.27, 1.29, 0.66], "N169": [-2.05, 1.39, 2.6], "Si211": [-0.02, 3.94, 1.11], "N123": [0.2, 3.7, -2.06], "N243": [-3.21, 2.84, 0.5], "N276": [1.59, 4.31, 0.56], "N275": [-0.16, 3.87, 2.86], "Al141": [1.89, 4.12, -1.33], "N125": [3.22, 2.9, -1.98], "N253": [-1.29, 4.9, 0.49]}, "top, those over 0.1 Å from the start": {"H295": [0.0, 0.0, 0.0], "H294": [-0.08, 0.91, 0.22], "H293": [0.59, 0.19, 1.09], "H159": [0.42, -2.12, 0.1], "N151": [-0.47, 2.17, 0.42], "N185": [0.9, 0.34, 2.08], "N266": [-2.43, 0.03, 0.38], "H186": [1.22, -0.67, 2.19], "Si193": [2.5, 1.05, 2.12], "Si211": [0.02, 3.79, 1.08], "N276": [1.63, 4.2, 0.53]}, "end, those over 0.1 Å from the start": {"H295": [0.18, -0.06, -0.01], "H294": [0.21, 1.6, 0.9], "H293": [-0.51, -0.33, 0.06], "Al136": [0.6, -1.37, -1.38], "H159": [0.44, -2.29, 0.0], "N185": [0.83, 0.45, 2.08], "H186": [0.83, -0.41, 1.55]}}, "other_routes_in_r²SCAN": ["Its top lies 0.00 eV over the given one's, and in it H159–H295 also breaks, N185–H186 also breaks, H294–H295 doesn't change as named, N185–H293 also forms, H186–N291 also forms and H293–H295 doesn't change as named."], "run_times": ["r²SCAN relaxation in our DFT code (292 atoms): 58 s on 16 vCPUs (AMD EPYC).", "r²SCAN single point with a search for lower states in our DFT code, 4 runs (292 to 294 atoms): 137 to 251 s each on 16 vCPUs (AMD EPYC, Intel Xeon).", "sketches of the reaction's routes from a model of springs, 2 runs: 5 s each on 2 vCPUs (AMD EPYC).", "searches for saddles and their ends with a learned potential, and not DFT, 2 runs (294 atoms): 103 to 165 s each on one shared H100.", "r²SCAN single point in our DFT code, 4 runs (294 atoms): 65 to 106 s each on 16 vCPUs (Intel Xeon, Intel Xeon 6975P-C, Intel Xeon Platinum 8488C).", "r²SCAN relaxation of a reaction's end in our DFT code, 10 runs (294 atoms): 151 to 519 s each on 16 vCPUs (AMD EPYC, Intel Xeon).", "search of the reaction's routes with the learned potential PET-MAD, 2 runs (294 atoms): 856 to 1,331 s each on 16 vCPUs (AMD EPYC, Intel Xeon).", "r²SCAN elastic band in our DFT code, 4 runs (294 atoms): 2,220 to 3,116 s each on 16 vCPUs (Intel Xeon).", "HSE06 relaxation in our DFT code (292 atoms): 342 s on 16 vCPUs (AMD EPYC).", "HSE06 single point with a search for lower states in our DFT code (292 atoms): 37 s on one H200.", "HSE06 relaxation of a reaction's end in our DFT code, 2 runs (294 atoms): 436 to 482 s each on 16 vCPUs (AMD EPYC, Intel Xeon).", "HSE06 elastic band in our DFT code (294 atoms): 4,711 s on 32 vCPUs (AMD EPYC).", "HSE06 single point with a search for lower states in our DFT code, 3 runs (294 atoms): 36 s each on one H100.", "HISS single point with a search for lower states in our DFT code, 3 runs (294 atoms): 50 s each on one H100.", "HISS single point with a search for lower states in our DFT code (292 atoms): 59 s on one H200.", "RPBE single point with a search for lower states in our DFT code, 4 runs (292 to 294 atoms): 109 to 441 s each on 16 vCPUs (AMD EPYC, Intel Xeon).", "r²SCAN+rVV10 single point with a search for lower states in our DFT code, 4 runs (292 to 294 atoms): 228 to 305 s each on 16 vCPUs (AMD EPYC 9755, Intel Xeon).", "r²SCAN displacements of hydrogen in our DFT code, 3 runs (294 atoms): 540 to 1,090 s each on 16 vCPUs (AMD EPYC 9755, AMD EPYC 9R45, Intel Xeon)."]}